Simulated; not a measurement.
{"formula": "CuZrVS4", "space_group": "Imma", "property": "magnetocrystalline anisotropy and orbital moments", "method": {"name": "r²SCAN with spin–orbit coupling, in the projected form, by second variation, summed by tetrahedra, without the spins' canting", "program": "dft", "known_error": "On 20 ferromagnetic metals in our tests, given their measured structures and orders, it had the measured easy direction for 16 and the anisotropy constant within a factor of two for 10, but another order can reverse its sign. r²SCAN has no unique form for spins that can tilt. On 60 random magnets with small cells, in the DFT code but with smearing, older PAW data and coarser k-meshes, the spin–orbit part in its multicollinear form, which we trust less, differed from the projected form's by a median of 21%, and had the other sign for 6."}, "notes": ["The anisotropy is for 0 K, and includes the dipolar energy. We haven't tested the orbital moments against measurements.", "An element's sites are numbered as they come in the structure.", "The remaining notes are on the crystal's structure and ground state.", "Without a U, r²SCAN can turn an insulating sulfide or selenide with moments into a metal, as r²SCAN did GaV₄S₈ in our tests, though most such metals had no gap in HSE06 either.", "r²SCAN can give a metal moments that are too large, or that the real one lacks, and can choose the wrong order."], "structure": {"cell": {"a": 7.256, "b": 7.287, "c": 9.975}, "sites": [["Cu", "4e", 0, 0.25, 0.633], ["Zr", "4a", 0, 0, 0], ["V", "4c", 0.25, 0.25, 0.25], ["S", "8h", 0, 0.0215, 0.2549], ["S", "8i", 0.2476, 0.25, 0.0042]], "relaxed_in": "r²SCAN", "starting_structure": "a calculated one from the Alexandria database"}, "values": {"anisotropy_constant_MJ_per_m3": 0.021, "anisotropy_energy_meV_per_magnetic_atom": 0.017, "easy_axis": "b", "hard_axis": "a", "direction_is_clear_of_the_k_point_error": true, "spin_magnetisation_T": 0.18, "orbital_moments_μB": {"spins along b": {"Cu": 0.005, "Zr": -0.002, "V": -0.029}, "spins along c": {"Cu": 0.009, "Zr": -0.002, "V": -0.035}}}, "ground_state": {"method": "r²SCAN", "program": "dft", "energy_above_hull_meV_per_atom": 8, "magnetic_order": "ferromagnetic"}, "notes_on_the_results": {"notes": ["Spin–orbit coupling is added to the collinear state by second variation. In r²SCAN the spin moments within atomic spheres are Cu −0.08, Zr 0.05, V 1.80, S1 −0.05, S2 −0.03 μB.", "The easiest direction is b. Spins along c cost 0.0172 meV per magnetic atom more, and along a, the hardest, 0.0583. The barrier between the first two is K = 0.0209 MJ/m³, to within about 0.0002 from the k-points and how they are summed.", "In meV per magnetic atom, the energy along c less that along b is made of +0.0185 from spin–orbit coupling in second variation with smearing, −0.0004 from removing the smearing and −0.0008 from the dipolar fields between the atoms (without a sample's shape). Half the change in each element's spin–orbit energy is Cu +0.0122, Zr +0.0157, V −0.0243, S +0.0145. That splits what two elements cause together equally between them, and would add up to the first part if second order were exact.", "Orbital moments are means over a site's atoms, projected on orthogonalised (Löwdin) atomic orbitals, in second variation, and positive where parallel to the atom's spin.", "The anisotropy field 2|K|/M would be 0.298 T and the hardness 0.92, but no field, magnetic hardness or energy product is given as a value where μ₀M is under 0.2 T.", "The dipolar part is summed over the spin density of the run without spin–orbit coupling. It leaves out each atom's field on itself, taking an atom to be all the points that lie nearest to it. With touching spheres as the atoms, it would be −0.0003 meV per magnetic atom, in place of −0.0008.", "In its projected form, r²SCAN sees the spin density only along the direction that is being tested, so a tilt of the spins away from that direction has no exchange field. Symmetry lets the spins cant when they lie along some of these directions. The projected form leaves out the energy of that canting, which can exceed the whole anisotropy, and reverse its sign.", "The finest k-mesh has 1,536 points. The directions' energies are summed on it by tetrahedra, which have no smearing but converge more slowly with the k-mesh. The density, the spin and orbital moments and the elements' shares have a Gaussian smearing of 0.1 eV. The PAW data and the cutoff, of 495 eV, are the defaults of the DFT code."]}, "run_times": {"this_property": ["r²SCAN single point (14 atoms, 192 k-points, spin-polarised): 31 s on 4 vCPUs (Intel Xeon).", "NumPy and SciPy, dipolar sum over the spin density: 7 s on 4 vCPUs (Intel Xeon).", "r²SCAN single point with force-theorem magnetic anisotropy, continued from the converged state, 2 runs (14 atoms, 192 k-points, spin-polarised): 74 s and 4.5 min (1,536-point k-mesh for the non-self-consistent bands) on 4 vCPUs (Intel Xeon).", "Together these used 25 vCPU-minutes."]}}